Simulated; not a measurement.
{"formula": "C10H14N8O4S2", "space_group": "P2_1/c", "property": "point defect", "of": {"defect": "N vacancy", "site_is_one_of": [["N", "4e", 0.0445, 0.1614, 0.5999], ["N", "4e", 0.1339, 0.5847, 0.9023], ["N", "4e", 0.151, 0.6839, 0.0765], ["N", "4e", 0.2246, 0.7201, 0.1957]]}, "method": {"name": "HSE06 supercell at one k-point, with the atoms held where r²SCAN+rVV10 left them after a search in PBEsol, and corrected for its size", "program": "VASP 6.6.1, with our DFT code for the band gap and the permittivities, and pydefect 0.10.1 for the correction", "known_error": "Seven anion vacancies' levels were 0.5 eV from measured ones on average."}, "notes": ["Charges from +3 to −1 were calculated, in a supercell of 152 atoms whose images lie 12.1 Å apart. There, at one mean-value k-point, away from Γ, VASP relaxed 16 defect structures with PBEsol, and then, with r²SCAN+rVV10, the best at each charge that the defect held. A relaxation stops, often at its first step in the second functional, once it is predicted to gain under 4 meV more in the first or 8 meV in the second, and that gain is counted. One that runs out of steps may have up to 50 meV left. The size correction (after Kumagai and Oba) uses a static permittivity of 3.3 to 4.2 by axis. Of the four sites that N has, only three were calculated.", "The remaining notes are on the crystal's structure and ground state.", "In a crystal of molecules, the gap in r²SCAN+rVV10 was typically 35 to 45% narrower than by G₀W₀ in our tests."], "caution": "Some of these results are doubtful; see the notes after them.", "values": {"host_band_gap_eV": 4.99, "stable_charges": [1, 0, -1], "further_charges_may_be_stable": true, "transition_levels": [{"charges": "+1/0", "above_valence_band_eV": 1.65, "below_conduction_band_eV": 3.34}, {"charges": "0/-1", "above_valence_band_eV": 2.63, "below_conduction_band_eV": 2.36}]}, "structure": {"cell": {"a": 6.108, "b": 11.164, "c": 10.744, "beta": 93.08}, "sites": [["C", "4e", 0.0303, 0.2206, 0.4942], ["C", "4e", 0.2488, 0.5987, 0.0081], ["C", "4e", 0.3207, 0.0551, 0.1563], ["C", "4e", 0.3888, 0.1596, 0.0785], ["C", "4e", 0.4537, 0.5379, 0.0511], ["H", "4e", 0.0957, 0.7135, 0.2518], ["H", "4e", 0.1479, 0.0076, 0.2939], ["H", "4e", 0.2748, 0.6925, 0.6913], ["H", "4e", 0.3835, 0.2433, 0.1304], ["H", "4e", 0.4209, 0.0169, 0.6326], ["H", "4e", 0.429, 0.1065, 0.4163], ["H", "4e", 0.4495, 0.6417, 0.4546], ["O", "4e", 0.1641, 0.0787, 0.2316], ["O", "4e", 0.4067, 0.5434, 0.6483], ["N", "4e", 0.0445, 0.1614, 0.5999], ["N", "4e", 0.1339, 0.5847, 0.9023], ["N", "4e", 0.151, 0.6839, 0.0765], ["N", "4e", 0.2246, 0.7201, 0.1957], ["S", "4e", 0.2074, 0.1726, 0.9388]], "relaxed_in": "r²SCAN+rVV10", "starting_structure": "a measured one from the Crystallography Open Database"}, "ground_state": {"method": "r²SCAN+rVV10", "program": "our DFT code", "energy_above_hull_meV_per_atom": 243, "magnetic_order": "none"}, "notes_on_the_results": {"notes": ["VASP then ran HSE06 on three of the defect's structures and on the perfect cell, with the atoms held. Those are the states that were stable in r²SCAN or might become so, and the hybrid hasn't tested any other charge. The valence-band top is the perfect cell's highest level, moved by r²SCAN's step from its k-point to the true top, and the gap of 5.0 eV is HSE06's by our DFT code.", "As the Fermi level rises through the gap, the defect's charge seems to go from +1 to 0, then −1. (+1/0) lies 1.65 eV above the valence-band top and 3.34 eV below the conduction-band bottom. (0/−1) lies 2.63 eV above the valence-band top and 2.36 eV below the conduction-band bottom.", "Counting from the valence-band top, the study from r²SCAN+rVV10's energies, in the same gap, has (+1/0) at 1.52 eV; (0/−1) at 2.63 eV.", "At a charge of +1, its nearest C (at first 1.31 Å away) moves about 0.05 Å outwards, and its nearest N (at first 1.38 Å away) moves about 0.45 Å inwards. At a charge of 0, with one unpaired electron and 69% of the atoms' spin on two C, its nearest C (at first 1.31 Å away) moves about 0.25 Å inwards, and its nearest N (at first 1.38 Å away) moves about 0.35 Å inwards. At a charge of −1, its nearest C (at first 1.31 Å away) moves about 0.3 Å inwards, and its nearest N (at first 1.38 Å away) moves about 0.3 Å inwards.", "At a charge of 0, HSE06 leaves a force of 1.2 eV/Å, net of any in the perfect cell, on an atom, so that state might gain up to some tenths of an eV by relaxing.", "It didn't settle on every site, so a lower one may have been missed.", "The study in r²SCAN has these doubts, which the hybrid hasn't tested. A separate search, for the crystal's doping limits, found this defect lower, with a formation energy at the valence-band top of 5.10 eV at a charge of −1, though perhaps on another site. So a stable charge or a level may be missing or wrong here.", "HSE06 often makes so wide a gap too narrow, by a few tenths of an eV or, in the widest, by over 2 eV, so levels may lie further from one edge or both than is given, and one just inside the true gap may be missed.", "The remaining notes are on the crystal's structure and ground state.", "Its volume ends 6% smaller than in the measured structure from which it began. The calculation leaves out thermal and zero-point expansion."]}, "run_times": {"this_property": ["Our DFT code, r²SCAN single point, 2 runs (76 atoms): 15 s (16 k-points) and 33 s (54 k-points) on 16 vCPUs (Intel Xeon).", "Our DFT code, r²SCAN single point with band energies, 4 runs (76 atoms): from 27 s (16 k-points, bands at 26 k-points) to 85 s (16 k-points, bands at 64 k-points) on 16 vCPUs (Intel Xeon), summing to 3.3 min.", "Our DFT code, HSE06 single point with band energies (76 atoms, 12 k-points, bands at 2 k-points): 3.6 min on 32 vCPUs (Intel Xeon).", "Our DFT code, r²SCAN DFPT Γ-point phonons, permittivity and Born charges with their ground state (76 atoms, 16 k-points, further k-points of its own for the field's response): 3.4 min on 16 vCPUs (AMD EPYC).", "pydefect, finite-size charge corrections, 18 runs: 2 to 3 s each on 4 vCPUs, summing to 48 s.", "Its runs, timed or not, include those on the perfect crystal, and the semilocal search for the defect's structures."]}}